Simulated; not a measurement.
{"formula": "Sc2Co12P7", "space_group": "P-6", "property": "Bader charges", "method": {"name": "r²SCAN, with Bader's analysis of the density", "program": "our DFT code", "known_error": "In our tests on over 100 crystals, our DFT code's and VASP's mean charges of an element differed by 0.01 e in the median, and by about 0.3 e at most, in perchlorates, where our DFT code's match a calculation with all the electrons."}, "notes": ["Sites are numbered by element in the order of the structure's list, and are given only where an element's atoms differ by 0.05 e or more.", "A Bader charge is not an oxidation state: in a salt it's usually smaller, and in an alloy it also counts how the atoms share the space.", "Our own script averages the atoms' charges, and gives any maximum of the density on a bond between two like atoms of a non-metal or metalloid to those atoms.", "Electrons between the atoms, as in an electride, count as an atom's unless the density has a maximum there.", "The remaining notes are on the crystal's structure and ground state.", "r²SCAN puts the magnetic metals Cr, Fe and Co too low in energy beside many of their compounds, so one that has been made can seem unstable, most of all where that element is among its competing phases.", "r²SCAN can give a metal moments that are too large, or that the real one lacks, and can choose the wrong order."], "structure": {"cell": {"a": 8.843, "c": 3.51}, "sites": [["Sc", "1a", 0, 0, 0], ["Sc", "1d", "1/3", "2/3", 0.5], ["Co", "3j", 0.1012, 0.3949, 0], ["Co", "3j", 0.3923, 0.2153, 0], ["Co", "3k", 0.0504, 0.77, 0.5], ["Co", "3k", 0.5351, 0.102, 0.5], ["P", "1e", "2/3", "1/3", 0], ["P", "3j", 0.0802, 0.6291, 0], ["P", "3k", 0.2578, 0.0421, 0.5]], "relaxed_in": "r²SCAN", "starting_structure": "a calculated one from the Materials Project"}, "values": {"mean_charges_e": {"Sc": 1.63, "Co": 0.11, "P": -0.66}, "charges_of_unlike_sites_e": {"Co1": 0.01, "Co2": 0.05, "Co3": -0.01, "Co4": 0.39, "P1": -0.44, "P2": -0.68, "P3": -0.7}, "mean_basin_volumes_Å3": {"Sc": 9.9, "Co": 10.2, "P": 13.6}}, "ground_state": {"method": "r²SCAN", "program": "our DFT code", "energy_above_hull_meV_per_atom": 1, "magnetic_order": "ferromagnetic"}, "run_times": {"this_property": ["Our DFT code, r²SCAN single point with Bader charges (21 atoms, 504 k-points, spin-polarised): 2.0 min on 16 vCPUs (AMD EPYC)."]}}